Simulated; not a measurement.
{"formula": "La3PtAu2", "space_group": "Immm", "property": "electric field gradients and quadrupole couplings", "method": {"name": "r²SCAN", "program": "dft", "known_error": "These runs use's own PAW data, which differ from the ground state's."}, "notes": ["The gradients are for atoms at rest. Vzz is the tensor's principal value of largest size. A coupling is the size of eQVzz/h, for the isotope's tabulated quadrupole moment Q (Stone, IAEA, INDC(NDS)-0833, 2021). A site's number counts its element's sites in the structure's order.", "Spin–orbit coupling is left out, which can move the gradients at and beside Pt and Au. In our tests it moved some heavy elements' by next to nothing, and Bi's in Bi₂Se₃ by over half.", "We haven't compared a gradient at Pt with measurement, so the known error doesn't cover it."], "caution": "Some of these results are doubtful; see the notes after them.", "structure": {"cell": {"a": 4.253, "b": 6.125, "c": 13.405}, "sites": [["La", "2a", 0, 0, 0], ["La", "4i", 0, 0, 0.3464], ["Pt", "2d", 0.5, 0, 0.5], ["Au", "4j", 0.5, 0, 0.1716]], "relaxed_in": "r²SCAN", "starting_structure": "a calculated one from the Alexandria database"}, "values": {"sites": {"La1": {"Vzz_1e21_V_per_m2": 1.41, "asymmetry": 0.65, "isotope": "139La", "quadrupole_coupling_size_MHz": 7.03, "highest_NQR_line_MHz": 1.44}, "La2": {"Vzz_1e21_V_per_m2": 0.99, "asymmetry": 0.85, "isotope": "139La", "quadrupole_coupling_size_MHz": 4.94, "highest_NQR_line_MHz": 0.976}, "Pt": {"Vzz_1e21_V_per_m2": -6.68, "asymmetry": 0.28}, "Au": {"Vzz_1e21_V_per_m2": -9.12, "asymmetry": 0.72, "Vzz_axis": "along c", "isotope": "197Au", "quadrupole_coupling_size_MHz": 121, "highest_NQR_line_MHz": 65.4}}}, "ground_state": {"method": "r²SCAN", "program": "dft", "energy_above_hull_meV_per_atom": 67, "magnetic_order": "none"}, "notes_on_the_results": {"notes": ["By Löwdin's projections in the DFT code, Au's d orbitals hold 9.60 electrons, and dxy + dx²−y² − (dxz + dyz)/2 − dz² is +0.01, with z along the axis of Vzz. These counts move charge from anions to cations, so they compare only between sites with like neighbours, and to about 0.03 electron. A positive imbalance makes Vzz more positive, but uneven p orbitals, which aren't counted, often outweigh it.", "The gradient at Pt is what is left of large parts that cancel.", "The gradient at Au is less sure than the known error says. Those of linear gold(I) were 11 to 38% too small, and those of square-planar gold(III) up to 1.9 mm/s off, most of all where the measured one is near zero.", "At La1, La2 and Pt, a coarser mesh of k-points may change the gradient by up to a quarter, or by 0.04 × 10²¹ V/m² where it is small.", "Where the asymmetry is near 1, Vzz's sign and axis say little."]}, "run_times": {"this_property": ["r²SCAN single point with electric field gradients (6 atoms, 2,560 k-points): 4.5 min on 4 vCPUs (Intel Xeon).", "r²SCAN single point with electric field gradients on a coarser k-mesh as a check (6 atoms, 1,125 k-points): 65 s on 4 vCPUs (Intel Xeon).", "r²SCAN single point (6 atoms, 480 k-points): 43 s on 4 vCPUs (Intel Xeon).", "Together these used 25 vCPU-minutes."]}}